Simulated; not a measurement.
{"formula": "LiRhZrO4", "space_group": "Imma", "property": "relaxed structure and formation energy", "method": {"name": "r²SCAN", "program": "dft", "known_error": "On oxides and halides in our tests, it missed measured formation enthalpies by 0.07 eV per atom and volumes by 1% on average. Its competing phases and elements may have used any of our builds. Put on one zero, their energies agreed within 0.13 meV per atom in nine of ten, but about one magnetic run in fifty ended in another state."}, "notes": ["A learned potential took the relaxation's first steps, and DFT finished it. No distortion of lower symmetry was looked for, except any that an order of spins or orbitals brings, so the crystal may be unstable against one.", "The hull is built from a list of measured and predicted phases of these elements, in the same method. Most of those were relaxed by a learned potential and then loosely by DFT, which in a few left the potential's cell as it was.", "In our tests the cohesive energies of 22 transition metals missed by 0.4 eV per atom on average, and a compound carries its elements' errors in proportion.", "A label such as O1 counts that element's sites, in the structure's order.", "The formation energy is relative to bcc Li, fcc Rh, ω-Zr (lower in r²SCAN than its usual form) and O₂ molecules.", "Our list of phases has no other structure of this formula, so none was compared.", "In our tests on compounds of Rh, Ir, Pd, Pt or Au with oxygen or a halogen, the gap in r²SCAN was typically 30 to 50% narrower than HSE06's, which may itself be too wide."], "values": {"formation_energy_eV_per_atom": -2.349, "energy_above_hull_meV_per_atom": 69, "cohesive_energy_eV_per_atom": 5.79, "band_gap_eV": 1.55, "gap_is_direct": true, "least_direct_gap_eV": 1.55, "density_g_per_cm3": 5.4, "volume_Å3_per_atom": 11.65, "magnetic_order": "none", "dimensions_of_bonding": 3, "is_polar": false, "nearest_neighbours_Å": {"Li–O": 1.95, "Rh–O": 2.07, "Zr–O": 2.11}, "neighbours": {"Li": "4 O (2 at 1.95 and 2 at 2.12 Å) [LiO₄ tetrahedron, angles 105 to 121°]", "Rh": "6 O (4 at 2.07 and 2 at 2.08 Å) [RhO₆ octahedron, angles 84 to 96°]", "Zr": "6 O at 2.11 Å [ZrO₆ octahedron, angles 81 to 99°]", "O1": "2 Rh at 2.07 Å, 1 Zr at 2.11 Å and 1 Li at 2.12 Å", "O2": "1 Li at 1.95 Å, 1 Rh at 2.08 Å and 2 Zr at 2.11 Å"}, "shortest_distances_of_other_pairs_Å": {"Rh–Zr": 3.04, "Rh–Rh": 3.06, "Zr–Zr": 3.2, "Li–Rh": 3.4, "Li–Zr": 3.58, "Li–Li": 3.73}, "lowest_mixture_of_other_formulas": [{"formula": "LiRhO2", "space_group": "R-3m", "share_of_atoms": 0.571, "formation_energy_eV_per_atom": -1.425, "structure_is_from": "the Materials Project"}, {"formula": "ZrO2", "space_group": "P2_1/c", "share_of_atoms": 0.429, "formation_energy_eV_per_atom": -3.742, "structure_is_from": "the Materials Project"}], "energy_above_that_mixture_meV_per_atom": 69}, "structure": {"cell": {"a": 6.129, "b": 6.4, "c": 8.316}, "sites": [["Li", "4e", 0, 0.25, 0.6156], ["Rh", "4c", 0.25, 0.25, 0.25], ["Zr", "4a", 0, 0, 0], ["O", "8h", 0, 0.0326, 0.2524], ["O", "8i", 0.2242, 0.25, 1.0002]], "relaxed_in": "r²SCAN", "before_relaxation": {"source": "a calculated one from the Alexandria database", "space_group": "Imma", "cell": {"a": 6.249, "b": 6.46, "c": 8.387}, "sites": [["Li", "4e", 0, 0.25, 0.6142], ["Rh", "4c", 0.25, 0.25, 0.25], ["Zr", "4a", 0, 0, 0], ["O", "8h", 0, 0.0333, 0.2539], ["O", "8i", 0.2233, 0.25, 0.9989]]}}, "notes_on_the_results": {"notes": ["Through its 4 O, Li shares corners with 6 Rh and 6 Zr. Through its 6 O, Rh shares edges with 2 Rh and 4 Zr, and corners with 6 Li. Through its 6 O, Zr shares edges with 4 Rh and 2 Zr, and corners with 6 Li.", "No moments survive from a start with parallel spins.", "The band gap is direct, at the zone-boundary point k = (0, 0, 1). Here k is in the reciprocal axes of the conventional cell."]}, "run_times": {"relaxation_and_ground_state": ["The learned potential PET-MAD, first guess at the structure, which DFT may not use (14 atoms): 11 s on 4 vCPUs (AMD EPYC).", "r²SCAN single point, 2 runs (14 atoms): 21 s (6×6×6 k-mesh) and 26 s (4×4×4 k-mesh, spin-polarised) on 4 vCPUs (Intel Xeon).", "r²SCAN relaxation (14 atoms, 4×4×4 k-mesh, 4 steps): 29 s on 4 vCPUs (Intel Xeon).", "r²SCAN single point with band energies, 3 runs (14 atoms, 4×4×4 k-mesh): from 15 s (bands at 20 k-points) to 29 s (bands at 92 k-points) on 4 vCPUs (Intel Xeon), summing to 62 s.", "Together these used 9.9 vCPU-minutes."]}}